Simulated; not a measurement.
{"formula": "BaAu2Zn4", "space_group": "Pnma", "property": "Mössbauer parameters", "of": {"nucleus": "197Au"}, "method": {"name": "r²SCAN", "program": "dft", "known_error": "Those of linear gold(I) were 11 to 38% too small, and those of square-planar gold(III) up to 1.9 mm/s off, most of all where the measured one is near zero."}, "notes": ["Spin–orbit coupling is left out, which can move the gradients at and beside Au. In our tests it moved some heavy elements' by next to nothing, and Bi's in Bi₂Se₃ by over half.", "The line was fitted to shifts from −1.47 to +2.45 mm/s, so one outside that range may be further off."], "caution": "Some of these results are doubtful; see the notes after them.", "structure": {"cell": {"a": 17.29, "b": 4.4, "c": 7.569}, "sites": [["Ba", "4c", 0.1108, 0.25, 0.0097], ["Au", "4c", 0.2385, 0.25, 0.5244], ["Au", "4c", 0.4622, 0.25, 0.8161], ["Zn", "4c", 0.0912, 0.25, 0.4848], ["Zn", "4c", 0.2991, 0.25, 0.2041], ["Zn", "4c", 0.3073, 0.25, 0.8408], ["Zn", "4c", 0.4495, 0.25, 0.1824]], "relaxed_in": "r²SCAN", "starting_structure": "a calculated one from the Alexandria database"}, "values": {"sites": {"Au1": {"isomer_shift_mm_per_s": null, "quadrupole_splitting_mm_per_s": 1.2, "Vzz_1e21_V_per_m2": 11.2, "asymmetry": 0.17, "Vzz_axis": "at 16° to its shortest bond (to Zn)"}, "Au2": {"isomer_shift_mm_per_s": null, "quadrupole_splitting_mm_per_s": 1.4, "Vzz_1e21_V_per_m2": 13.2, "asymmetry": 0.07, "Vzz_axis": "along c (towards a neighbouring Zn)"}}}, "ground_state": {"method": "r²SCAN", "program": "dft", "energy_above_hull_meV_per_atom": 45, "magnetic_order": "none"}, "notes_on_the_results": {"notes": ["The parameters are for atoms at rest. Velocities are for the γ ray of 77.3 keV. The splitting has the sign of eQVzz, for the ground level's tabulated quadrupole moment Q of +547 mb (Stone, IAEA, INDC(NDS)-0833, 2021). A site's number counts its element's sites in the structure's order.", "At Au1 the isomer shift comes out as +4.80 mm/s.", "At Au1, a coarser mesh of k-points changes the quadrupole splitting by 0.06 mm/s.", "At Au2 the isomer shift comes out as +5.22 mm/s.", "By Löwdin's projections in the DFT code, Au1's d orbitals hold 9.75 electrons, and dxy + dx²−y² − (dxz + dyz)/2 − dz² is 0.00, with z along the axis of Vzz; Au2's d orbitals hold 9.75 electrons, and dxy + dx²−y² − (dxz + dyz)/2 − dz² is −0.02, with z along the axis of Vzz. These counts move charge from anions to cations, so they compare only between sites with like neighbours, and to about 0.03 electron. A positive imbalance makes Vzz more positive, but uneven p orbitals, which aren't counted, often outweigh it.", "The isomer shift is against a source in Pt, from the density at the nucleus by a straight line that is fitted to the measured shifts of 12 sites. It misses those by nearly a fifth of their range, so the shift isn't given as a value."]}, "run_times": {"this_property": ["r²SCAN single point with electric field gradients (28 atoms, 180 k-points): 2.6 min on 4 vCPUs (Intel Xeon).", "r²SCAN single point with electric field gradients on a coarser k-mesh as a check (28 atoms, 100 k-points): 2.0 min on 4 vCPUs (Intel Xeon).", "r²SCAN single point (28 atoms, 160 k-points): 82 s on 16 vCPUs (Intel Xeon).", "Together these used 40 vCPU-minutes."]}}